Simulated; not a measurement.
{"formula": "Rb3Na2Cl3F2", "space_group": "I4/mmm", "property": "effective masses", "method": {"name": "r²SCAN+rVV10 without spin–orbit coupling or phonons, as the bare bands' conductivity masses, averaged over each edge's carriers at 300 K", "program": "The DFT code and BoltzTraP2 26.3.1", "known_error": "In our tests against HSE06 with spin–orbit coupling, r²SCAN's mean masses were 8% off for the electrons of 12 semiconductors and 13% off for the holes of nine, which were mostly too light."}, "notes": ["A carrier's mass is the harmonic mean over directions.", "The distance to the next band is the least at one k-point, among the states within 0.1 eV of the edge.", "Spin–orbit coupling splits a degenerate valence top, and can make the holes' density-of-states mass lighter.", "Values are capped at 50 mₑ. A heavier mass is only rough, and the interpolation's noise can make it far too light.", "Coordinates of k are in the reciprocal axes of the conventional cell.", "The remaining notes are on the crystal's structure and ground state.", "The gap of a halide in r²SCAN+rVV10 is typically 25 to 35% too narrow, by our tests."], "structure": {"cell": {"a": 4.493, "c": 25.388}, "sites": [["Rb", "2a", 0, 0, 0], ["Rb", "4e", 0, 0, 0.3659], ["Na", "4e", 0, 0, 0.2316], ["Cl", "2b", 0, 0, 0.5], ["Cl", "4e", 0, 0, 0.1259], ["F", "4d", 0, 0.5, 0.25]], "relaxed_in": "r²SCAN+rVV10", "starting_structure": "a calculated one from the Alexandria database"}, "values": {"electron_mass_mₑ": 0.47, "electron_masses_by_direction_mₑ": {"in the ab plane": 0.51, "along c": 0.42}, "electron_density_of_states_mass_mₑ": 0.47, "effective_density_of_conduction_states_at_300_K_per_cm3": 8e+18, "conduction_bottom_at": "Γ", "distance_to_the_next_conduction_band_eV": 1.0, "hole_mass_mₑ": 2.7, "hole_masses_by_direction_mₑ": {"in the ab plane": 1.8, "along c": "over 50"}, "hole_density_of_states_mass_mₑ": 6.3, "effective_density_of_valence_states_at_300_K_per_cm3": 4e+20, "valence_top_at": "zone-boundary point k = (0, 0, 1)", "distance_to_the_next_valence_band_eV": 0.0}, "ground_state": {"method": "r²SCAN+rVV10", "program": "dft", "energy_above_hull_meV_per_atom": 84, "magnetic_order": "none"}, "notes_on_the_results": {"notes": ["The valence band comes within 0.02 eV of its top at Γ too.", "Holes, whose edge lies at the zone-boundary point k = (0, 0, 1): 1.82 mₑ in the ab plane and 22000 along c, with a harmonic mean of 2.73. Their band comes within 0.02 eV of that edge at Γ, where the gap counts as direct. Their density-of-states mass, with all bands and valleys, is 6.31 mₑ. Two bands meet at the edge, to within 5 meV."]}, "run_times": {"this_property": ["r²SCAN+rVV10 single point with band energies (10 atoms, 49 k-points, bands at 30 k-points): 8 s on 4 vCPUs (Intel Xeon).", "r²SCAN+rVV10 single point with band energies, 4 runs (10 atoms, 49 k-points): from 9 s (bands at 118 k-points) to 17 s (bands at 184 k-points) on 16 vCPUs (Intel Xeon), summing to 51 s.", "BoltzTraP2, band interpolation and Boltzmann transport (10 atoms, 8 bands, 312 irreducible k-points): 6 s on 4 vCPUs (AMD EPYC).", "Together these used 15 vCPU-minutes."]}}